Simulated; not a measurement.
{"formula": "Ti3IrN", "space_group": "Cmcm", "property": "orbital make-up of the electronic states", "method": {"name": "r²SCAN, with Löwdin's projections of the states", "program": "our DFT code", "known_error": "In our tests on 61 crystals, our DFT code and VASP agreed within 0.05 eV on a centre and 1 point on a share nine times in ten, but another choice of orbitals often changes a share by 10 to 60% of itself, and typically moves a centre by 0.1 eV, or by 0.3 for an early metal's d and 0.7 for a metal's p."}, "notes": ["Our DFT code projects the states on free atoms' orbitals, made orthogonal by Löwdin's method, and our own script averages over energy, so counts and shares are approximate.", "A shell's centre is the mean energy of the middle 80% of its filled states, over all its element's atoms, and its marks are the means around their 10% and 90% points. Its count includes its share of the bonds, so a formally empty shell has one too.", "What a shell has below the lowest energy that is counted, as in the 2s bands of N, O and F, is left out, so its count can be short.", "Energies are from the Fermi level, and states are counted down to −12 eV. A shell may have gaps between its marks, so its centre is a mean and needn't be a level. Weight in a distant band can pull a mark far out, and the centre too.", "Densities of states are of both spins, and are converged to about 5%, except beside narrow peaks and in dips. Those at the Fermi level are averaged over about 0.1 eV, so beside a steep edge they take in its tail.", "The rest of the states lies in shells that aren't named, such as most elements' outer s, or in no orbital, as between the atoms. Most metals' empty p shells aren't projected on, so their neighbours' counts and shares take in part of that weight.", "These states are calculated without spin–orbit coupling, which would split Ir 5d."], "structure": {"cell": {"a": 2.986, "b": 10.969, "c": 8.204}, "sites": [["Ti", "4c", 0, 0.047, 0.25], ["Ti", "8f", 0, 0.3732, 0.0519], ["Ir", "4c", 0, 0.7432, 0.25], ["N", "4a", 0, 0, 0]], "relaxed_in": "r²SCAN", "starting_structure": "a calculated one from the Alexandria database"}, "values": {"filled_shells": {"Ti 3d": {"electrons_per_atom": 2.7, "centre_eV": -2.33, "lower_mark_eV": -5.5, "upper_mark_eV": -0.4}, "Ir 5d": {"electrons_per_atom": 7.9, "centre_eV": -3.43, "lower_mark_eV": -4.6, "upper_mark_eV": -2.0}, "N 2p": {"electrons_per_atom": 4.2, "centre_eV": -5.27, "lower_mark_eV": -6.4, "upper_mark_eV": -3.5}}, "states_at_the_fermi_level_per_eV_per_atom": 0.36, "mean_states_per_eV_per_atom_in_ranges_from_the_fermi_level": {"−1.5 to 0 eV": 0.7, "−0.3 to 0 eV": 0.51, "0 to 0.3 eV": 0.38, "0 to 1.5 eV": 0.76}, "shares_at_the_fermi_level_percent": {"Ti 3d": 76, "Ir 5d": 10, "N 2p": 1, "the rest": 12}, "states_at_the_fermi_level_per_eV_per_atom_of_its_element": {"Ti 3d": 0.46, "Ir 5d": 0.17, "N 2p": 0.026}}, "ground_state": {"method": "r²SCAN", "program": "our DFT code", "energy_above_hull_meV_per_atom": 12, "magnetic_order": "none"}, "notes_on_the_results": {"notes": ["Within 1.5 eV of the Fermi level the density of states, per eV and atom and averaged over about 0.1 eV, is highest (1.09) at the upper end of that range. Within 1.5 eV of the Fermi level it is lowest (0.36) at the Fermi level.", "The remaining notes are on the crystal's structure and ground state.", "The crystal lies 12 meV per atom above another structure of this formula, one from Alexandria in space group Imma."]}, "run_times": {"this_property": ["Our DFT code, r²SCAN single point with density of states (10 atoms, 720 k-points, 4,232-point k-mesh for the density of states): 42 s on 16 vCPUs (AMD EPYC)."]}}